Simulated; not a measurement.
{"formula": "Ni21Ge2B6", "space_group": "Fm-3m", "property": "Bader charges", "method": {"name": "r²SCAN, with Bader's analysis of the density", "program": "our DFT code", "known_error": "In our tests on over 100 crystals, our DFT code's and VASP's mean charges of an element differed by 0.01 e in the median, and by about 0.3 e at most, in perchlorates, where our DFT code's match a calculation with all the electrons."}, "notes": ["Sites are numbered by element in the order of the structure's list, and are given only where an element's atoms differ by 0.05 e or more.", "A Bader charge is not an oxidation state: in a salt it's usually smaller, and in an alloy it also counts how the atoms share the space.", "Our own script averages the atoms' charges, and gives any maximum of the density on a bond between two like atoms of a non-metal or metalloid to those atoms.", "Electrons between the atoms, as in an electride, count as an atom's unless the density has a maximum there.", "The remaining notes are on the crystal's structure and ground state.", "r²SCAN can give a metal moments that are too large, or that the real one lacks, and can choose the wrong order."], "values": {"mean_charges_e": {"Ni": 0.05, "Ge": 0.32, "B": -0.29}, "charges_of_unlike_sites_e": {"Ni1": 0.18, "Ni2": 0.02, "Ni3": 0.06}, "mean_basin_volumes_Å3": {"Ni": 10.0, "Ge": 13.3, "B": 7.1}}, "structure": {"cell": {"a": 10.373}, "sites": [["Ni", "4a", 0, 0, 0], ["Ni", "32f", 0.3809, 0.3809, 0.3809], ["Ni", "48h", 0, 0.1683, 0.1683], ["Ge", "8c", 0.25, 0.25, 0.25], ["B", "24e", 0.2736, 0, 0]], "relaxed_in": "r²SCAN", "starting_structure": "a calculated one from the Materials Project"}, "ground_state": {"method": "r²SCAN", "program": "our DFT code", "energy_above_hull_meV_per_atom": 0, "magnetic_order": "ferromagnetic"}, "run_times": {"this_property": ["Our DFT code, r²SCAN single point with Bader charges (29 atoms, 8×8×8 k-mesh, spin-polarised): 1.8 min on 16 vCPUs (Intel Xeon)."]}}